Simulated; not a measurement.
{"formula": "BaNi2P2", "space_group": "I4/mmm", "property": "surface energy and work function", "of": {"face": "(1 0 1)", "termination": "P, with Ni at 0.33 Å beneath it as cut"}, "method": {"name": "r²SCAN on a slab", "program": "dft", "known_error": "In our r²SCAN tests, work functions were 0.2 eV too low on average and up to 0.7 (37 faces of 16 crystals), and five elements' mean surface energies within 21% of measurement; compounds' are untested."}, "notes": ["Those differ slightly, which adds to the error of any difference between the runs, and can by itself fail a check.", "The slab has no spin, so any moment that Ni would take up at the face is left out.", "The surface stress is rough: in our test on one face of a metal, it went from 0.8 to 1.9 N/m with the mesh and the thickness.", "The cut breaks 16.2 Ba–P (3.37 Å), 8.1 Ni–Ni (2.76 Å) and 8.1 Ni–P (2.23 Å) bonds per nm², for the two new faces together.", "The slab is bare and stoichiometric. A learned potential (PET-OMat) chose its cut and starting positions, from which r²SCAN relaxed it. A reconstruction may have been missed, and no other thickness was tried."], "structure": {"cell": {"a": 3.906, "c": 12.024}, "sites": [["Ba", "2a", 0, 0, 0], ["Ni", "4d", 0, 0.5, 0.25], ["P", "4e", 0, 0, 0.3398]], "relaxed_in": "r²SCAN", "starting_structure": "a calculated one from the Materials Project", "slab": {"atoms": 20, "thickness_A": 14.9, "surface_cell": {"a": 3.91, "b": 6.62, "gamma": 107.2}}}, "values": {"surface_energy_J_per_m2": 0.85, "work_function_eV": 4.14, "tensile_surface_stress_averaged_over_directions_N_per_m": 1.1, "outer_atoms_move_out_from_slab_middle_A": {"P": 0.0}}, "ground_state": {"method": "r²SCAN", "program": "dft", "energy_above_hull_meV_per_atom": 0, "magnetic_order": "none"}, "notes_on_the_results": {"notes": ["Another cut of this face gives 0.85 J/m²."]}, "run_times": {"this_property": ["The learned potential PET-OMat, first guess at the structure, which DFT may not use (5 atoms): 8 s on 4 vCPUs (Intel Xeon).", "The learned potential PET-OMat, screening and relaxations of candidate slabs, 3 runs (at most 112 atoms): from 27 s (1 face) to 2.0 min (12 faces) on 16 vCPUs, summing to 3.1 min.", "r²SCAN relaxation in a fixed cell, 3 runs (cell with vacuum): from 35 s (20 atoms, 60 k-points, 4 steps) to 91 s (40 atoms, 30 k-points, 7 steps) on 16 vCPUs (AMD EPYC), summing to 3.2 min.", "r²SCAN single point, 4 runs: from 34 s (10 atoms, 1,134 k-points) to 92 s (40 atoms, 63 k-points, cell with vacuum) on 16 vCPUs (AMD EPYC), summing to 3.8 min.", "r²SCAN single point (5 atoms, 3,528 k-points): 61 s on 4 vCPUs (AMD EPYC).", "r²SCAN single point, 2 runs: 63 s (5 atoms, 2,352 k-points) and 72 s (10 atoms, 1,100 k-points) on 4 vCPUs (Intel Xeon).", "r²SCAN relaxation in a fixed cell (30 atoms, 49 k-points, cell with vacuum, 4 steps): 40 s on 16 vCPUs (AMD EPYC).", "r²SCAN single point (30 atoms, 100 k-points, cell with vacuum): 8.2 min on 4 vCPUs (Intel Xeon Platinum 8488C).", "Together these used 3.6 vCPU-hours.", "These runs were for 4 cuts of its faces together."]}}